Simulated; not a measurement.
{"material": "amorphous SiO₂/largely crystalline HfO₂ with an oxide layer of 75% Y and 25% Ga", "family": "dipole layers between amorphous silica and largely crystalline hafnia", "design": {"dopant": "Ga", "codopant": "Y", "share": 75}, "added_cations_1e14_per_cm2": {"Ga": 1.81, "Y": 5.44}, "method": "Learned potentials made this structure. NEP89 quenched the two films, and PET-MAD relaxed them, and then, with every mass set to 25 u, melted the middle of the stack at 5000 K, held it at 3200 K for 4.5 ps, cooled it to 1400 K in 9 ps and then to 100 K, and relaxed it. r²SCAN at 500 eV (PAW, Γ point, dipole correction) then relaxed it for up to 12 steps, towards 0.12 eV/Å. Atoms tagged 0 stayed where the potentials put them, and those tagged 2 moved as one body. The undoped stacks' and crystalline oxides' values were calculated beforehand in the DFT code, with the same PAW files. A threshold shift is the vacuum step of a blank, which is the same stack with a layer of HfO₂, less this stack's.", "check_against_measurements": "This method missed its check: for six elements, differences between mean shifts were 0.32 V off, where 0.25 was allowed and predicting no change gives 0.44. That supports a large change's direction, and not its size. The other quantities are unchecked. No measured shift was compared for Ga. Measured with Y alone, in other stacks: −0.14 V for 0.1 nm of its oxide, and −0.22 V for 0.7 nm (Zheng et al., IEEE Transactions on Electron Devices, 2022).", "limits": "There is no silicon channel, gate metal or fixed charge, and the layer was put at the interface by hand. The potentials have no explicit long-range electrostatics. PET-MAD's energies favour large dipoles more than r²SCAN's do, so it probably exaggerates differences between layers. The slab's free faces can set its gap. The melt's height is fixed by an assumed volume for each oxide, which the added thickness mostly repeats.", "note": "This is one small glass. Its step scatters from glass to glass by 0.6 to 1.2 V, depending on the layer, so only the mean of many is a prediction. A state's shares are as the DFT code divides it among the atoms, and another division would give other shares.", "zero_of_the_shifts": "The blank only adds HfO₂ to HfO₂, which should shift nothing, yet its vacuum step lies 0.26 ± 0.05 V from that of the stack with no layer, for an unknown cause. So the zero of these shifts is unsure by about that much, and those from the blank were mostly more negative than the measured ones. This layer's mean shift is negative from the blank and positive from the stack with no layer, so the calculation doesn't show which way it moves a threshold.", "threshold_shift_of_all_cells_V": {"mean": -0.229, "standard_error": 0.067, "cells": 128, "mean_from_the_stack_with_no_layer": 0.036}, "r2SCAN": {"vacuum_step_hafnia_less_silica_eV": -1.71, "slab_gap_eV": 3.831, "highest_filled_state_shares": {"O": 0.95, "Si": 0.01, "Hf": 0.02, "Y": 0.02, "Ga": 0.0}, "lowest_empty_state_shares": {"O": 0.39, "Si": 0.0, "Hf": 0.6, "Y": 0.0, "Ga": 0.01}, "threshold_shift_V": 0.942, "largest_force_left_eV_per_angstrom": 0.117, "dopants": {"Ga": {"effective_coordination_number": 4.4, "oxygen_bond_angstrom": 1.916, "share_of_its_oxygens_on_Si": 0.2, "share_of_its_oxygens_on_Hf": 0.8}, "Y": {"effective_coordination_number": 5.22, "oxygen_bond_angstrom": 2.269, "share_of_its_oxygens_on_Si": 0.46, "share_of_its_oxygens_on_Hf": 0.54}}, "Si_O_Si_bridges": 43, "oxygens_on_one_Si": 10, "O_O_bonds": 0}, "structure_from_the_learned_potentials": {"cell_angstrom": [10.5, 10.5, 29.0], "elements": "O Si Si O O Si Si O O Si O O O O O O Si Si O O O O O Si O O O O O Si O O Si Si Si O O O O O Si O Si O O Si O Si O O O O O O Si Si Si O Si O Si O O O O O Si Si Si O O O O O Hf O O O O O Hf O Hf O Hf O O O O Hf O O O O O Hf O Hf Hf O Hf O O Hf Hf O O O O Hf O O Hf O O Hf Hf O Hf Hf O Hf Hf O O O Hf O O O O Hf O Hf O O Hf Hf O O O O O O Y O O Y O O O Y Ga O O Y O Y O Y O O Ga O", "tags": "10001001011011011111001100001111101001110010110010011001110010110010011122221221212122121122222112222121121211221221121211111121211221122211111111111111111111111111", "positions_angstrom": [[2.892, 1.93, 10.47], [0.858, 0.258, 6.598], [0.683, 7.931, 6.25], [0.767, 7.976, 7.88], [7.997, 3.254, 15.127], [5.648, 7.048, 6.504], [1.409, 3.101, 6.663], [4.596, 5.473, 12.82], [6.904, 7.275, 5.452], [6.366, 3.218, 15.513], [9.146, 3.77, 10.22], [8.52, 2.298, 8.125], [5.44, 3.431, 14.199], [4.12, 0.551, 12.614], [2.857, 6.079, 7.97], [0.295, 9.251, 12.778], [10.16, 4.502, 11.219], [4.08, 4.158, 13.689], [9.942, 8.547, 9.681], [1.515, 9.607, 10.456], [10.346, 3.455, 6.405], [1.143, 9.414, 5.716], [3.058, 4.532, 14.965], [8.37, 0.879, 11.735], [4.306, 6.373, 5.848], [8.108, 4.556, 6.904], [7.948, 8.412, 7.537], [8.141, 2.042, 5.652], [5.72, 8.08, 12.067], [8.002, 2.881, 9.563], [10.075, 6.16, 10.92], [2.027, 6.691, 10.359], [4.545, 6.858, 11.921], [8.178, 8.204, 5.916], [6.868, 8.789, 11.085], [1.36, 10.481, 8.121], [1.685, 6.778, 5.722], [3.262, 3.087, 12.795], [6.425, 9.302, 9.583], [9.793, 4.396, 12.746], [8.206, 0.493, 6.206], [6.148, 6.028, 7.653], [9.126, 2.108, 14.638], [6.993, 0.261, 7.301], [5.914, 4.412, 16.517], [0.667, 10.372, 11.708], [1.627, 2.932, 8.25], [8.802, 3.104, 6.729], [1.556, 1.016, 12.442], [5.395, 8.51, 7.234], [6.852, 3.969, 9.155], [8.64, 1.623, 13.157], [4.549, 6.541, 10.325], [9.749, 0.4, 6.72], [2.838, 5.842, 6.376], [2.208, 3.228, 9.77], [9.149, 7.152, 9.984], [7.934, 7.609, 10.946], [6.639, 9.308, 7.969], [1.596, 1.596, 6.03], [3.045, 1.618, 12.087], [2.412, 4.269, 6.09], [3.393, 7.699, 12.691], [7.552, 1.768, 10.632], [9.667, 7.594, 5.726], [8.064, 9.692, 5.211], [3.174, 5.951, 9.572], [0.899, 9.18, 8.971], [7.376, 5.182, 8.221], [8.497, 6.164, 8.878], [1.075, 3.864, 10.754], [3.366, 4.346, 9.714], [4.577, 6.528, 21.978], [4.247, 8.277, 23.788], [3.099, 10.028, 23.363], [7.056, 4.778, 23.742], [0.769, 4.861, 19.852], [9.5, 8.28, 23.786], [7.099, 10.031, 21.783], [7.842, 6.41, 15.004], [0.435, 1.278, 22.256], [0.898, 6.459, 14.165], [5.692, 4.777, 22.264], [0.69, 1.308, 20.175], [3.102, 3.027, 23.36], [1.804, 4.783, 23.739], [3.098, 1.263, 19.452], [7.105, 6.522, 21.781], [9.132, 0.79, 15.603], [7.082, 10.126, 19.612], [4.575, 3.028, 21.97], [4.573, 10.03, 21.978], [9.826, 6.531, 21.973], [1.802, 1.278, 23.729], [9.5, 4.783, 23.789], [1.949, 10.005, 19.55], [8.313, 8.572, 17.004], [8.355, 6.528, 23.366], [5.69, 1.28, 22.267], [9.498, 1.274, 23.784], [8.353, 3.029, 23.371], [3.18, 3.532, 17.693], [1.849, 3.032, 21.776], [9.73, 1.451, 18.704], [4.859, 4.773, 18.224], [7.105, 3.028, 21.784], [2.458, 1.455, 16.08], [9.825, 3.032, 21.98], [7.97, 0.588, 17.965], [1.738, 3.316, 16.154], [9.819, 10.028, 21.968], [7.058, 8.277, 23.734], [9.871, 8.168, 18.212], [1.849, 10.025, 21.775], [1.854, 6.527, 21.776], [7.084, 2.835, 19.723], [7.326, 6.787, 19.678], [4.244, 1.282, 23.788], [6.828, 7.621, 16.056], [3.102, 6.527, 23.364], [6.113, 6.737, 18.03], [2.172, 3.048, 19.578], [2.267, 6.476, 19.728], [4.712, 7.772, 16.1], [0.455, 4.974, 16.697], [0.042, 2.872, 14.951], [0.44, 4.782, 22.261], [3.407, 4.75, 19.947], [1.806, 8.28, 23.733], [9.071, 6.257, 18.643], [3.326, 6.418, 17.956], [8.353, 10.027, 23.365], [7.056, 1.282, 23.743], [4.5, 8.298, 18.175], [5.903, 8.282, 20.086], [4.246, 4.774, 23.783], [0.439, 8.281, 22.258], [5.688, 8.279, 22.264], [0.719, 8.103, 19.926], [5.676, 9.927, 18.029], [0.268, 10.185, 18.204], [5.917, 1.184, 20.228], [8.462, 1.258, 20.214], [8.43, 8.542, 19.736], [2.399, 6.907, 15.672], [9.822, 0.566, 11.08], [6.123, 1.674, 16.06], [9.666, 5.253, 14.701], [3.235, 8.29, 19.838], [2.612, 9.0, 14.902], [6.314, 4.866, 19.954], [1.218, 7.398, 12.241], [7.424, 0.18, 16.22], [5.507, 2.896, 18.531], [0.757, 2.768, 18.044], [1.256, 10.079, 16.009], [7.435, 10.054, 11.929], [4.289, 1.252, 17.547], [2.978, 9.73, 17.749], [4.487, 9.362, 13.873], [0.813, 7.934, 16.858], [8.761, 3.372, 18.633], [10.083, 4.674, 18.332], [6.557, 9.456, 15.127]]}, "structure_after_r2SCAN": {"cell_angstrom": [10.5, 10.5, 29.0], "elements": "O Si Si O O Si Si O O Si O O O O O O Si Si O O O O O Si O O O O O Si O O Si Si Si O O O O O Si O Si O O Si O Si O O O O O O Si Si Si O Si O Si O O O O O Si Si Si O O O O O Hf O O O O O Hf O Hf O Hf O O O O Hf O O O O O Hf O Hf Hf O Hf O O Hf Hf O O O O Hf O O Hf O O Hf Hf O Hf Hf O Hf Hf O O O Hf O O O O Hf O Hf O O Hf Hf O O O O O O Y O O Y O O O Y Ga O O Y O Y O Y O O Ga O", "tags": "10001001011011011111001100001111101001110010110010011001110010110010011122221221212122121122222112222121121211221221121211111121211221122211111111111111111111111111", "positions_angstrom": [[2.96, 1.893, 10.285], [0.858, 0.258, 6.598], [0.683, 7.931, 6.25], [0.767, 7.976, 7.88], [8.182, 3.296, 14.915], [5.648, 7.048, 6.504], [1.409, 3.101, 6.663], [4.814, 5.46, 12.542], [6.904, 7.275, 5.452], [6.531, 3.193, 15.122], [9.222, 3.772, 10.093], [8.52, 2.298, 8.125], [5.686, 3.402, 13.76], [4.226, 0.515, 12.345], [2.857, 6.079, 7.97], [0.38, 9.485, 12.877], [10.213, 4.471, 11.134], [4.3, 4.151, 13.378], [9.988, 8.519, 9.726], [1.531, 9.602, 10.476], [10.346, 3.455, 6.405], [1.143, 9.414, 5.716], [3.295, 4.551, 14.634], [8.431, 0.872, 11.609], [4.306, 6.373, 5.848], [8.108, 4.556, 6.904], [7.948, 8.412, 7.537], [8.141, 2.042, 5.652], [5.78, 8.094, 11.965], [8.019, 2.9, 9.536], [10.148, 6.13, 10.864], [2.092, 6.718, 10.296], [4.642, 6.868, 11.756], [8.178, 8.204, 5.916], [6.957, 8.768, 11.027], [1.36, 10.481, 8.121], [1.685, 6.778, 5.722], [3.435, 3.091, 12.528], [6.452, 9.297, 9.571], [9.735, 4.282, 12.614], [8.206, 0.493, 6.206], [6.148, 6.028, 7.653], [9.284, 2.162, 14.4], [6.993, 0.261, 7.301], [6.042, 4.405, 16.071], [0.729, 10.493, 11.676], [1.627, 2.932, 8.25], [8.802, 3.104, 6.729], [1.663, 1.134, 12.331], [5.395, 8.51, 7.234], [6.852, 3.969, 9.155], [8.684, 1.615, 13.006], [4.622, 6.612, 10.156], [9.749, 0.4, 6.72], [2.838, 5.842, 6.376], [2.266, 3.241, 9.718], [9.191, 7.104, 9.956], [7.976, 7.548, 10.919], [6.639, 9.308, 7.969], [1.596, 1.596, 6.03], [3.178, 1.617, 11.887], [2.412, 4.269, 6.09], [3.468, 7.616, 12.564], [7.564, 1.766, 10.572], [9.667, 7.594, 5.726], [8.064, 9.692, 5.211], [3.233, 5.957, 9.525], [0.899, 9.18, 8.971], [7.376, 5.182, 8.221], [8.522, 6.16, 8.839], [1.149, 3.846, 10.733], [3.428, 4.358, 9.696], [4.711, 6.48, 21.441], [4.381, 8.229, 23.252], [3.232, 9.98, 22.826], [7.19, 4.73, 23.205], [0.896, 4.827, 19.384], [9.634, 8.233, 23.249], [7.232, 9.983, 21.246], [7.995, 6.478, 14.625], [0.568, 1.23, 21.719], [1.011, 6.418, 13.791], [5.825, 4.729, 21.727], [0.844, 1.264, 19.644], [3.235, 2.979, 22.823], [1.937, 4.735, 23.202], [3.251, 1.226, 18.975], [7.238, 6.474, 21.244], [9.332, 0.84, 15.368], [7.248, 10.087, 19.107], [4.708, 2.98, 21.433], [4.707, 9.983, 21.441], [9.96, 6.483, 21.436], [1.936, 1.23, 23.192], [9.633, 4.735, 23.252], [2.093, 9.972, 19.02], [8.436, 8.754, 16.549], [8.488, 6.48, 22.829], [5.823, 1.232, 21.73], [9.631, 1.226, 23.247], [8.487, 2.981, 22.834], [3.349, 3.462, 17.245], [1.983, 2.984, 21.239], [9.89, 1.43, 18.175], [5.012, 4.726, 17.757], [7.238, 2.98, 21.248], [2.56, 1.397, 15.621], [9.959, 2.984, 21.444], [7.988, 0.777, 17.551], [1.938, 3.283, 15.717], [9.953, 9.98, 21.431], [7.192, 8.23, 23.198], [10.016, 8.183, 17.692], [1.983, 9.977, 21.238], [1.987, 6.48, 21.239], [7.252, 2.749, 19.175], [7.48, 6.743, 19.154], [4.377, 1.234, 23.251], [6.964, 7.693, 15.628], [3.235, 6.479, 22.827], [6.292, 6.738, 17.508], [2.327, 2.994, 19.087], [2.41, 6.433, 19.216], [4.858, 7.809, 15.6], [0.7, 4.988, 16.303], [0.222, 2.868, 14.615], [0.574, 4.734, 21.724], [3.54, 4.726, 19.459], [1.94, 8.232, 23.196], [9.209, 6.249, 18.076], [3.498, 6.406, 17.455], [8.486, 9.979, 22.828], [7.189, 1.234, 23.206], [4.649, 8.273, 17.741], [6.035, 8.238, 19.561], [4.38, 4.726, 23.246], [0.572, 8.234, 21.721], [5.821, 8.231, 21.727], [0.854, 8.073, 19.369], [5.887, 9.855, 17.473], [0.402, 10.17, 17.665], [6.057, 1.116, 19.7], [8.66, 1.208, 19.738], [8.57, 8.495, 19.237], [2.575, 6.918, 15.244], [9.901, 0.611, 10.96], [6.242, 1.649, 15.604], [9.79, 5.31, 14.456], [3.372, 8.221, 19.387], [2.694, 9.014, 14.519], [6.476, 4.824, 19.415], [1.289, 7.565, 12.057], [7.554, 0.152, 15.844], [5.643, 2.847, 18.039], [0.918, 2.748, 17.565], [1.155, 10.097, 15.281], [7.577, 10.014, 11.835], [4.416, 1.188, 17.071], [3.194, 9.686, 17.333], [4.616, 9.37, 13.664], [0.868, 7.94, 16.288], [8.936, 3.368, 18.156], [10.244, 4.663, 17.868], [6.708, 9.502, 14.668]]}, "run_times": ["melt and quench of 2 cells with the learned potential PET-MAD, 64 runs (164 atoms): 2,831 to 5,038 s each on 4 vCPUs (AMD EPYC, Intel Xeon).", "r²SCAN relaxation, 128 runs (164 atoms): 103 to 878 s each on 16 vCPUs (AMD EPYC, Intel Xeon).", "HSE06 single point, 4 runs (164 atoms): 434 to 702 s each on 16 vCPUs (AMD EPYC, Intel Xeon)."]}